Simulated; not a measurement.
{"formula": "Ni2TiGa", "space_group": "Fm-3m", "property": "relaxed structure and ground state", "method": {"name": "BEEF-vdW", "program": "VASP 6.6.1", "in_general": "The crystal is relaxed with density functional theory in VASP, a plane-wave PAW code, using BEEF-vdW, a nonlocal van der Waals functional that was trained on molecules, solids and surfaces, with spin. DFT starts from a learned potential's guess (PET-MAD or PET-OMat) where that lies near the starting structure, and from the starting structure too where the guess goes far. A few collinear magnetic orders are tried wherever a moment survives, and the relaxation keeps the starting symmetry unless such an order lowers it. All this is at 0 K, for perfectly ordered crystals, without zero-point energy, spin–orbit coupling or a Hubbard U. VASP gives the energies, forces and stresses, and our own optimiser moves the atoms and the cell, with the stress corrected for the finite cutoff."}, "values": {"volume_Å3_per_atom": 12.96, "density_g_per_cm3": 7.53, "formation_energy_eV_per_atom": -0.522, "band_gap_eV": 0.0, "magnetic_order": "none"}, "structure": {"cell": {"a": 5.919}, "sites": [["Ni", "8c", 0.25, 0.25, 0.25], ["Ti", "4a", 0, 0, 0], ["Ga", "4b", 0.5, 0.5, 0.5]], "relaxed_in": "BEEF-vdW", "starting_structure": "a measured one from the Crystallography Open Database", "before_relaxation": {"space_group": "Fm-3m", "cell": {"a": 5.88}, "sites": [["Ni", "8c", 0.25, 0.25, 0.25], ["Ti", "4a", 0, 0, 0], ["Ga", "4b", 0.5, 0.5, 0.5]]}}, "measured": ["Measured at an unlisted temperature: a = 5.880 Å (Dopovidi Akademii Nauk Ukrains'koi RSR, page 1329, 1962; COD 1522461). The relaxed volume is 2.0% larger."], "notes_on_the_results": {"notes": ["Relaxed Ni₂TiGa: space group Fm-3m, 4 atoms in the primitive cell, 12.96 Å³ per atom, 7.53 g/cm³", "Neighbours: Ni has 4 Ti at 2.56 Å, 4 Ga at 2.56 Å and 6 Ni at 2.96 Å. Ti has 8 Ni at 2.56 Å and 6 Ga at 2.96 Å. Ga has 8 Ni at 2.56 Å and 6 Ti at 2.96 Å.", "Formation energy: −0.522 eV per atom, from ferromagnetic fcc Ni (space group Fm-3m), hcp Ti (space group P6_3/mmc) and α-Ga (space group Cmce).", "Magnetism: no moments. No lower state came from starting with parallel or opposed spins.", "Band gap (BEEF-vdW): none, so it is a metal. The density of states at the Fermi level, averaged over about 0.1 eV, is 0.92 per eV per atom."]}, "run_times": {"this_calculation": ["VASP, BEEF-vdW single point, 9 runs (light settings): from 15 s (4 atoms, 432 k-points) to 2.4 min (8 atoms, 256 k-points, spin-polarised) on 16 vCPUs, summing to 8.4 min.", "The learned potential PET-OMat, finite-difference Hessian to precondition DFT's relaxation, 2 runs (4 atoms): 7 s each on 4 vCPUs (Intel Xeon).", "VASP, BEEF-vdW relaxation, 2 runs (4 atoms): 71 s (7×7×7 k-mesh, 3 steps) and 2.8 min (13×13×13 k-mesh, 5 steps) on 16 vCPUs (Intel Xeon).", "VASP, BEEF-vdW single point with band energies (4 atoms, 1,024 k-points, bands at 83 k-points): 33 s on 16 vCPUs (Intel Xeon).", "Together these used 3.5 vCPU-hours."]}}